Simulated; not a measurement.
{"formula": "Rb2CuPdF6", "space_group": "I4/mmm", "property": "relaxed structure and formation energy", "method": {"name": "r²SCAN+U (U = 3 eV on Cu)", "program": "dft", "known_error": "On oxides, oxysalts and halides of mono- and divalent Cu in our tests, each left out of the fit of its elements' energies, it missed measured formation enthalpies by 0.02 eV per atom on average. Its competing phases and elements may have used any of our builds. Put on one zero, their energies agreed within 0.13 meV per atom in nine of ten, but about one magnetic run in fifty ended in another state."}, "notes": ["A learned potential took the relaxation's first steps, and DFT finished it. No distortion of lower symmetry was looked for, except any that an order of spins or orbitals brings, so the crystal may be unstable against one.", "The hull is built from a list of measured and predicted phases of these elements, in the same method. Most of those were relaxed by a learned potential and then loosely by DFT, which in a few left the potential's cell as it was.", "The energies of the metals with a U, and of O₂, F₂ and Cl₂, each have a shift that is fitted to measured formation enthalpies.", "A label such as F1 counts that element's sites, in the structure's order.", "The formation energy is relative to bcc Rb, Cu's fitted energy, fcc Pd (ferromagnetic in r²SCAN, unlike the real metal; the moments lower that metal by about 10 meV per Pd atom) and F₂'s fitted energy.", "Its gap is called direct or indirect in the zone of the magnetic cell, which is twice as large as the crystal's primitive cell and folds its bands.", "r²SCAN+U can choose the wrong magnetic order, or give one to a crystal that really has none.", "Where Cu is beyond divalent, the gap and the moments can be false: r²SCAN with a U gave both to LaCuO₃, whose films are paramagnetic metals (Wang et al., arXiv:2504.07369, 2025).", "With a U, an order of the d orbitals can distort a crystal far more than it really does."], "caution": "Some of these results are doubtful; see the notes after them.", "structure": {"cell": {"a": 5.82, "c": 8.801}, "sites": [["Rb", "4d", 0, 0.5, 0.25], ["Cu", "2a", 0, 0, 0], ["Pd", "2b", 0, 0, 0.5], ["F", "4e", 0, 0, 0.2575], ["F", "8h", 0.2347, 0.2347, 0]], "relaxed_in": "r²SCAN+U (U = 3 eV on Cu)", "before_relaxation": {"source": "a calculated one from the Materials Project", "space_group": "Fm-3m", "cell": {"a": 8.496}, "sites": [["Rb", "8c", 0.25, 0.25, 0.25], ["Cu", "4a", 0, 0, 0], ["Pd", "4b", 0.5, 0.5, 0.5], ["F", "24e", 0.2439, 0, 0]]}}, "values": {"formation_energy_eV_per_atom": -2.268, "energy_above_hull_meV_per_atom": 13, "band_gap_eV": 1.47, "gap_is_direct": false, "least_direct_gap_eV": 1.8, "density_g_per_cm3": 5.07, "volume_Å3_per_atom": 14.9, "magnetic_order": "antiferromagnetic", "kind_of_order_is_decided_in_this_method": true, "net_moment_μB_per_formula_unit": 0.0, "dimensions_of_bonding": 3, "is_polar": false, "nearest_neighbours_Å": {"Cu–F": 1.93, "Pd–F": 2.13, "Rb–F": 2.91}, "neighbours": {"Rb": "12 F (4 at 2.91 and 8 at 3.02 Å) [RbF₁₂ cuboctahedron]", "Cu": "6 F (4 at 1.93 and 2 at 2.27 Å) [CuF₆ octahedron, uneven bonds]", "Pd": "6 F (2 at 2.13 and 4 at 2.18 Å) [PdF₆ octahedron]", "F1": "1 Pd at 2.13 Å, 1 Cu at 2.27 Å (Pd–F–Cu 180°) and 4 Rb at 2.91 Å", "F2": "1 Cu at 1.93 Å, 1 Pd at 2.18 Å (Cu–F–Pd 180°) and 4 Rb at 3.02 Å"}, "shortest_distances_of_other_pairs_Å": {"Rb–Cu": 3.65, "Rb–Pd": 3.65}, "lowest_mixture_of_other_formulas": [{"formula": "RbCuF3", "space_group": "I4/mcm", "share_of_atoms": 0.5, "formation_energy_eV_per_atom": -2.406, "structure_is_from": "the Materials Project"}, {"formula": "RbPdF3", "space_group": "Pm-3m", "share_of_atoms": 0.5, "formation_energy_eV_per_atom": -2.155, "structure_is_from": "the Materials Project"}], "energy_above_that_mixture_meV_per_atom": 13}, "notes_on_the_results": {"notes": ["The crystal's relaxation began in space group Fm-3m with 10 atoms in the primitive cell, and didn't keep that symmetry.", "Through its 6 F, Cu shares corners with 6 Pd. Through its 6 F, Pd shares corners with 6 Cu. That count leaves out Rb.", "No other structure of this formula was found to lie lower.", "Occupations of the d shells' natural orbitals, out of 1 for each spin, with U = 3 eV on Cu: Cu, majority 1.00 × 3, 0.99, 0.98 and minority 1.00 × 3, 0.98, 0.26.", "The electrons with a U may settle in several states, and this is the lowest that a search found in this cell. The orbitals with a U have less symmetry than the starting structure, and the atoms were free to follow.", "The crystal has moments on Pd, which has no U, and in our tests on such compounds the gap in r²SCAN+U was typically a third of HSE06's."]}, "run_times": {"relaxation_and_ground_state": ["The learned potential PET-MAD, first guess at the structure, which DFT may not use (10 atoms): 11 s on 4 vCPUs (AMD EPYC).", "r²SCAN+U single point (10 atoms, 4×4×4 k-mesh, spin-polarised): 22 s on 4 vCPUs (Intel Xeon).", "r²SCAN+U search for the lowest filling of the orbitals, 3 runs (spin-polarised, light settings): from 14 s (20 atoms, 8 k-points) to 44 s (10 atoms, 16 k-points) on 4 vCPUs (Intel Xeon), summing to 81 s.", "r²SCAN+U single point, 22 runs: from 7 s (10 atoms, 75 k-points, light settings) to 79 s (10 atoms, 8×8×8 k-mesh, spin-polarised) on 4 vCPUs (Intel Xeon), summing to 7.6 min.", "r²SCAN+U single point, 2 runs (20 atoms, spin-polarised): 14 s (150 k-points) and 17 s (64 k-points, light settings) on 16 vCPUs (Intel Xeon).", "r²SCAN+U relaxation (10 atoms, 5×5×5 k-mesh, spin-polarised, 6 steps): 28 s on 4 vCPUs (Intel Xeon).", "r²SCAN+U relaxation (10 atoms, 5×5×5 k-mesh, spin-polarised, 8 steps): 22 s on 16 vCPUs (Intel Xeon).", "r²SCAN+U single point with band energies, 3 runs (20 atoms, 150 k-points, spin-polarised): from 23 s (bands at 12 k-points) to 33 s (bands at 56 k-points) on 16 vCPUs (Intel Xeon), summing to 84 s.", "Together these used 76 vCPU-minutes."]}}